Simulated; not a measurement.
{"formula": "Fe3InGe2", "space_group": "P6/mmm", "property": "plasma frequency and Fermi velocity", "method": {"name": "r²SCAN", "program": "The DFT code and BoltzTraP2 26.3.1", "known_error": "In our tests on 28 metals, its plasma frequencies missed the measured ones by 13% in the median and were mostly too high, most of all in the magnets Fe and FeSn, at 1.7 and 2.6 times the measured."}, "notes": ["BoltzTraP2 interpolated the bands from 585 irreducible k-points. The sums over the Fermi surface are at 300 K, without spin–orbit coupling. The plasma frequency is Drude's, unscreened. All electrons are taken to have one mean free path λ, which isn't calculated. Correlations that make electrons heavier are left out.", "These are the figures of the magnetic order that is given, and can change much with that order.", "The remaining notes are on the crystal's structure and ground state.", "r²SCAN puts the magnetic metals Cr, Fe and Co too low in energy beside many of their compounds, so one that has been made can seem unstable, most of all where that element is among its competing phases.", "r²SCAN can give a metal moments that are too large, or that the real one lacks, and can choose the wrong order."], "structure": {"cell": {"a": 5.205, "c": 3.978}, "sites": [["Fe", "3f", 0.5, 0, 0], ["In", "1a", 0, 0, 0], ["Ge", "2d", "1/3", "2/3", 0.5]], "relaxed_in": "r²SCAN", "starting_structure": "a calculated one, made by putting other elements into a structure from the Materials Project or the Crystallography Open Database and relaxing it with the learned potential PET-OMat"}, "values": {"plasma_frequency_eV": 2.27, "rms_fermi_velocity_1e5_m_per_s": 3.03, "resistivity_times_mean_free_path_1e-16_ohm_m2": 31.6, "lowest_plasma_frequency_eV": 2.04, "highest_plasma_frequency_eV": 2.66, "resistivity_times_mean_free_path_along_best_axis_1e-16_ohm_m2": 25.4, "resistivity_times_mean_free_path_along_worst_axis_1e-16_ohm_m2": 36.1}, "ground_state": {"method": "r²SCAN", "program": "dft", "energy_above_hull_meV_per_atom": 58, "magnetic_order": "antiferromagnetic"}, "notes_on_the_results": {"notes": ["The plasma frequency is 2.04 eV in the ab plane and 2.66 along c, with a root mean square of 2.27. On their own k-mesh, these sums have 0.33 states per eV and atom at the Fermi level.", "The resistivity times λ is 36.1 × 10⁻¹⁶ Ω m² in the ab plane and 25.4 along c, with a harmonic mean of 31.6."]}, "run_times": {"this_property": ["r²SCAN single point with band energies, 7 runs (12 atoms, 700 k-points, spin-polarised): from 12 s (bands at 48 k-points) to 40 s (bands at 320 k-points) on 16 vCPUs (AMD EPYC), summing to 3.4 min.", "BoltzTraP2, band interpolation and Boltzmann transport, 4 runs (12 atoms, 12 bands): from 4 s (48 irreducible k-points) to 8 s (585 irreducible k-points) on 4 vCPUs (AMD EPYC), summing to 20 s.", "Together these used 55 vCPU-minutes."]}}